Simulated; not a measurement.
{"formula": "LaSc3S6", "space_group": "P2_1/m", "property": "Bader charges", "method": {"name": "r²SCAN, with Bader's analysis of the density", "program": "our DFT code", "known_error": "In our tests on over 100 crystals, our DFT code's and VASP's mean charges of an element differed by 0.01 e in the median, and by about 0.3 e at most, in perchlorates, where our DFT code's match a calculation with all the electrons."}, "notes": ["Sites are numbered by element in the order of the structure's list, and are given only where an element's atoms differ by 0.05 e or more.", "A Bader charge is not an oxidation state: in a salt it's usually smaller, and in an alloy it also counts how the atoms share the space.", "Our own script averages the atoms' charges, and gives any maximum of the density on a bond between two like atoms of a non-metal or metalloid to those atoms."], "structure": {"cell": {"a": 10.72, "b": 3.838, "c": 10.926, "beta": 109.42}, "sites": [["La", "2e", 0.0553, 0.25, 0.2008], ["Sc", "2e", 0.1612, 0.25, 0.5912], ["Sc", "2e", 0.4513, 0.25, 0.3364], ["Sc", "2e", 0.6766, 0.25, 0.9986], ["S", "2e", 0.1286, 0.25, 0.9649], ["S", "2e", 0.3892, 0.25, 0.5536], ["S", "2e", 0.477, 0.25, 0.1117], ["S", "2e", 0.7189, 0.25, 0.7654], ["S", "2e", 0.7952, 0.25, 0.252], ["S", "2e", 0.9189, 0.25, 0.5847]], "relaxed_in": "r²SCAN", "starting_structure": "a calculated one from the Alexandria database"}, "values": {"mean_charges_e": {"La": 1.9, "Sc": 1.89, "S": -1.26}, "charges_of_unlike_sites_e": {"S1": -1.27, "S2": -1.29, "S3": -1.22, "S4": -1.28, "S5": -1.23, "S6": -1.29}, "mean_basin_volumes_Å3": {"La": 19.8, "Sc": 10.3, "S": 26.9}}, "ground_state": {"method": "r²SCAN", "program": "our DFT code", "energy_above_hull_meV_per_atom": 32, "magnetic_order": "none"}, "notes_on_the_results": {"notes": ["The remaining notes are on the crystal's structure and ground state.", "At its size, the gap in r²SCAN is typically 20 to 40% too narrow, by our tests, and can be under half the real one."]}, "run_times": {"this_property": ["Our DFT code, r²SCAN single point with Bader charges (20 atoms, 90 k-points): 13 s on 16 vCPUs (AMD EPYC)."]}}